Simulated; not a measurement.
{"formula": "TlMnBr3", "space_group": "Pnma", "property": "magnetic ground state among collinear orders", "method": {"name": "r²SCAN+U+rVV10 (U = 1.7 eV on Mn)", "program": "dft", "known_error": "On oxides and halides with a U in our tests, it told rightly whether a magnet has a net moment or is an antiferromagnet in 158 of 184, missed measured ordered moments by 0.3 μB on average, and gave an order to 10 of 11 that really have none. Its competing phases and elements may have used any of our builds. Put on one zero, their energies agreed within 0.13 meV per atom in nine of ten, but about one magnetic run in fifty ended in another state."}, "notes": ["The moments are spins alone, and a site's is that within a sphere whose radius is about 0.4 of its atom's shortest bond.", "A label such as Br2 counts that element's sites, in the structure's order.", "The values with spin–orbit coupling rest on a further run, with no atom moved and the spins started along c. All the others leave it out.", "In our tests on five chlorides and bromides, the gap in r²SCAN with a U was up to 1.5 eV too narrow.", "With spin–orbit coupling a gap in r²SCAN+U+rVV10 is usually too narrow, so it needn't be nearer the real one than the gap without."], "caution": "Some of these results are doubtful; see the notes after them.", "values": {"magnetic_order": "antiferromagnetic", "kind_of_order_is_decided_in_this_method": true, "net_moment_μB_per_formula_unit": 0.0, "site_moments_μB": {"Mn": [4.52, -4.52], "Br2": [0.04, -0.04], "Br3": [0.06, -0.06]}, "with_spin_orbit": {"sizes_of_spin_moments_μB": {"Mn": 4.52}}, "without_it_on_the_same_k_points": {"sizes_of_spin_moments_μB": {"Mn": 4.52}}, "list_of_orders": [{"order": "the ground state's order (spins opposed in none of the Mn–Mn pairs at 3.99 Å, none at 4.02 Å, none at 6.81 Å and all at 7.51 Å)", "energy_meV_per_magnetic_atom": -0.8}, {"order": "spins opposed in none of the Mn–Mn pairs at 3.99 Å, none at 4.02 Å, all at 6.81 Å and half at 7.51 Å", "energy_meV_per_magnetic_atom": -0.7}, {"order": "parallel spins", "energy_meV_per_magnetic_atom": 0}, {"order": "spins opposed in none of the Mn–Mn pairs at 3.99 Å, half at 4.02 Å, half at 6.81 Å and half at 7.51 Å", "energy_meV_per_magnetic_atom": 0.5}, {"order": "spins opposed in all of the Mn–Mn pairs at 3.99 Å, half at 4.02 Å, half at 6.81 Å and none at 7.51 Å", "energy_meV_per_magnetic_atom": 0.7}]}, "structure": {"cell": {"a": 9.318, "b": 3.995, "c": 15.209}, "sites": [["Tl", "4c", 0.0609, 0.25, 0.1751], ["Mn", "4c", 0.3372, 0.25, 0.9437], ["Br", "4c", 0.2182, 0.25, 0.7892], ["Br", "4c", 0.3296, 0.25, 0.5041], ["Br", "4c", 0.4752, 0.25, 0.103]], "relaxed_in": "r²SCAN+U+rVV10 (U = 1.7 eV on Mn)", "starting_structure": "a calculated one from the Open Quantum Materials Database"}, "ground_state": {"method": "r²SCAN+U+rVV10", "program": "dft", "energy_above_hull_meV_per_atom": 0}, "notes_on_the_results": {"notes": ["By their coarse meshes of k-points, the list's energies can be several meV off.", "Spins are parallel out to 6.93 Å, and opposed in all of the Mn–Mn pairs at 7.51 Å and in none at 7.99 Å. The spins form (001) layers 1.7 to 5.9 Å apart, two up and two down.", "This is the lowest state found from 11 collinear starts. The list's distances and energies, per Mn, are from rougher runs with fewer k-points, on the structure relaxed from parallel spins. With the full k-points, and relaxed only where that promised a gain, this state lies 0.8 meV per Mn below parallel spins. Relaxing this order promised next to no gain, so its structure is the one to which the parallel start relaxed. The list leaves out further states, from +1.0 up."]}}